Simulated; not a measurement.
{"formula": "Zn3In2O6", "space_group": "R3m", "property": "piezoelectric response", "method": {"name": "r²SCAN, from the Berry phases and stresses of strained cells, the Born charges and the vibrations at Γ, at 0 K", "program": "dft", "known_error": "In our tests of r²SCAN on three crystals like wurtzite, d₃₃ was 2 to 20% from the measured one, and a soft crystal's coefficients, or those whose electrons' and atoms' parts largely cancel, can be much further off."}, "notes": ["The coefficients are the independent ones of one domain, in Voigt's notation, with x along a and y in the plane of a and b. e is for a held strain, and d for a free crystal. Both change sign in the inverted crystal.", "The remaining notes are on the crystal's structure and ground state.", "The gap of an oxide of Zn, Cd, In or tetravalent Sn in r²SCAN is often half the real one."], "caution": "Some of these results are doubtful; see the notes after them.", "structure": {"cell": {"a": 3.409, "c": 41.712}, "sites": [["Zn", "3a", 0, 0, 0], ["Zn", "3a", 0, 0, 0.1312], ["Zn", "3a", 0, 0, 0.5239], ["In", "3a", 0, 0, 0.2619], ["In", "3a", 0, 0, 0.3992], ["O", "3a", 0, 0, 0.0673], ["O", "3a", 0, 0, 0.1784], ["O", "3a", 0, 0, 0.3471], ["O", "3a", 0, 0, 0.452], ["O", "3a", 0, 0, 0.571], ["O", "3a", 0, 0, 0.9536]], "relaxed_in": "r²SCAN", "starting_structure": "a calculated one from the Alexandria database"}, "values": {"largest_longitudinal_e_C_per_m2": 0.74, "largest_longitudinal_d_pC_per_N": 3.8, "largest_shear_d_pC_per_N": 3.9, "size_of_hydrostatic_d_pC_per_N": 2.8, "largest_longitudinal_g_mV_m_per_N": 23.0, "largest_thickness_coupling_k2_percent": 1.5, "largest_shear_thickness_coupling_k2_percent": 0.7, "largest_clamped_film_e31f_C_per_m2": 0.25, "largest_harvesting_figure_GPa": 0.56, "e_C_per_m2": {"e15": -0.04, "e22": -0.06, "e31": 0.17, "e33": 0.74}, "d_pC_per_N": {"d15": -0.7, "d22": -0.7, "d31": -0.5, "d33": 3.8}, "elastic_constants_GPa": {"C11": 234, "C12": 154, "C13": 95.6, "C33": 216, "C44": 47.3, "C14": -5.9}}, "ground_state": {"method": "r²SCAN", "program": "dft", "energy_above_hull_meV_per_atom": 84, "magnetic_order": "none"}, "notes_on_the_results": {"notes": ["The longitudinal e is largest in size along c, at +0.74 C/m². Of that, −0.08 comes from the electrons with the atoms held, and +0.82 from the atoms' shifts, to which the vibration at 102 cm⁻¹ (54% In, 34% O and 12% Zn, by kinetic energy) gives +0.49.", "A plate's most nearly longitudinal thickness vibration has a coupling k² of up to 1.5%, with the plate's normal along c. Along it, the static permittivity with the cell held is 18.6, and the stiffness against stretching is 216 GPa. A shear thickness vibration's k² is up to 0.7%, with the normal along (x, y, z) = (0.00, 0.64, 0.77). Its motion is along (x, y, z) = (0.00, 0.75, −0.66), with an e of 0.25 C/m² in size and a stiffness at zero field of 65.2 GPa. The static permittivity along that normal is 15.5.", "In a film that its substrate holds in the plane, the transverse coefficient e₃₁,f, which is the charge on its faces for a stretch in the plane, is up to 0.25 C/m² in size, with the film's normal along (x, y, z) = (0.00, 0.89, 0.45). With that normal, e₃₁,f is +0.25 C/m² for a stretch along (x, y, z) = (0.00, −0.45, 0.89), against +0.13 for one across that. Of the +0.25, −0.07 comes from the electrons with the atoms held, and +0.32 from the atoms' shifts, to which the vibration at 327 cm⁻¹ (86% O, by kinetic energy) gives +0.35. The harvesting figure e₃₁,f²/ε is up to 0.56 GPa, with the normal along (x, y, z) = (0.00, 0.90, 0.43), where the film's relative permittivity is 12.4.", "In size, the largest longitudinal d is 3.8 pC/N, along c. The largest voltage coefficient g of a plate with electrodes on its faces, which is d over the free crystal's permittivity, both along its normal, is 23.0 mV m/N, along c. The largest shear coefficient of any cut is 3.9 pC/N in size, with the field along (x, y, z) = (0.00, 0.58, 0.81), and the shear in a plane that contains the field. The hydrostatic coefficient, which is the polarisation that an equal pressure on all sides gives, is 2.8 pC/N in size. For a field along the polar axis, in whichever sense gives the larger result, the least of the three principal strain coefficients is −0.5 pC/N. That is no further from zero than its error of 0.8 pC/N, so its sign isn't settled.", "The remaining notes are on the crystal's structure and ground state.", "Another structure of this formula, one from the Materials Project in space group P2_1/m, lies 44 meV per atom below the crystal."]}, "run_times": {"this_property": ["r²SCAN DFPT Γ-point phonons, permittivity and Born charges with their ground state (11 atoms, 196 k-points, further k-points of its own for the field's response): 77 s on 16 vCPUs (Intel Xeon).", "r²SCAN single point with Berry-phase polarisation (11 atoms, 10×10×10 k-mesh): 53 s on 4 vCPUs (Intel Xeon).", "r²SCAN single point with Berry-phase polarisation, 4 runs (11 atoms, 10×10×10 k-mesh): 14 to 59 s each on 16 vCPUs, summing to 2.4 min.", "Together these used 62 vCPU-minutes."]}}